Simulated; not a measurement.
{"formula": "TiSeS", "space_group": "P3m1", "property": "band gap", "method": {"name": "HSE06, without phonons or spin–orbit coupling, but for the values that name the coupling", "program": "dft", "known_error": "In our tests on 27 semiconductors to which it gave under 1 eV, HSE06 missed the measured gap by 0.2 eV on average."}, "notes": ["The change that spin–orbit coupling makes to the gap is from HSE06 made self-consistent with it.", "In our tests on 16 gaps under 4 eV, HSE06 with the coupling was 0.2 eV narrower than measured on average, and it can be 1 eV narrower in an ionic crystal."], "caution": "Some of these results are doubtful; see the notes after them.", "values": {"band_gap_eV": 0.18, "gap_type": "indirect", "valence_top_at": "Γ", "conduction_bottom_at": "L", "least_direct_gap_eV": 0.68, "least_direct_gap_at": "Γ", "band_gap_with_spin_orbit_eV": 0.0}, "structure": {"cell": {"a": 3.476, "c": 5.932}, "sites": [["Ti", "1a", 0, 0, 0], ["Se", "1b", "1/3", "2/3", 0.268], ["S", "1c", "2/3", "1/3", 0.7752]], "relaxed_in": "r²SCAN+rVV10", "starting_structure": "a calculated one from the Materials Project"}, "ground_state": {"method": "r²SCAN+rVV10", "program": "dft", "energy_above_hull_meV_per_atom": 0, "band_gap_eV": 0.0, "magnetic_order": "none"}, "notes_on_the_results": {"notes": ["With the coupling, the bands touch or nearly do, so any gap is under 0.05 eV.", "The real crystal may still have a narrow gap.", "The remaining notes are on the crystal's structure and ground state.", "The ground state's bands, in r²SCAN+rVV10, touch or overlap only slightly, and that functional can close a real gap."]}, "run_times": {"this_property": ["HSE06 single point (3 atoms, 288 k-points): 6 s on 16 vCPUs (AMD EPYC 9R45).", "HSE06 single point (3 atoms, 288 k-points): 21 s on 16 vCPUs (AMD EPYC).", "HSE06 single point with band energies, 3 runs (3 atoms, 288 k-points): from 11 s (bands at 3 k-points) to 18 s (bands at 6 k-points) on 16 vCPUs (AMD EPYC), summing to 41 s.", "r²SCAN+SOC single point with band energies (3 atoms, 450 k-points, with a search for the band edges over many further k-points): 20 s on 4 vCPUs (AMD EPYC).", "HSE06+SOC single point (3 atoms, 288 k-points): 51 s on 16 vCPUs (AMD EPYC).", "r²SCAN single point, 2 runs (3 atoms): 5 s (196 k-points) and 17 s (3,993 k-points) on 4 vCPUs (AMD EPYC).", "r²SCAN single point with band energies, 2 runs (3 atoms, 847 k-points): 7 s (bands at 26 k-points) and 13 s (bands at 348 k-points) on 4 vCPUs (AMD EPYC).", "r²SCAN single point with band energies (3 atoms, 847 k-points, bands at 1,356 k-points): 12 s on 16 vCPUs (AMD EPYC).", "Together these used 39 vCPU-minutes."]}}